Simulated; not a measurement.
{"property": "binding of a point defect to a dislocation", "host": "Ge", "host_structure": "diamond-cubic", "dislocation": "perfect screw dislocation", "burgers_vector": "1/2⟨110⟩, 4.02 Å long", "line": "⟨110⟩", "form": "glide set, reconstructed with a double period, which in r²SCAN lies 0.06 eV/Å above the lowest form found", "defect": "Sn in place of Ge", "series": ["Substitutes for Ge, and its vacancy, at the perfect screw dislocation (glide set) in Ge, by defect", "Sn in place of Ge at the dislocations of Ge, by dislocation", "Substitutional Sn at the perfect screw dislocation (glide set) in diamond-cubic elements, by host"], "definition": "The defect's energy in the perfect crystal less that at its best place found at the core, each over the same cell without it, so that a positive value means attraction. The defect is defined by the atoms added and removed, and may take any shape. The main value has the Fermi level 48% of the way up each method's own gap, which is about as near to the middle as the clean cores stay neutral in HSE06, and on each side the charge that HSE06 makes stable there, among those found. The cores' own bands keep their filling.", "cell": "A periodic cell of 576 atoms, 16.1 Å long along the line, has two straight dislocations of opposite sign. Each lies 20 Å from the nearest other, and the cell was strained to cancel its mean stress, except along the line. They were begun undissociated, and the cell is too small for widely split partials. One dislocation takes the defect.", "method": "Plane-wave PAW DFT in our DFT code, at 0 K, with no vibrations or spin–orbit coupling. Every run has a cutoff of 330 eV (the middle of its fade, and below the program's default for many elements), with our DFT code's larger frozen core for Ge, and Gaussian smearing of 0.01 eV. r²SCAN relaxed the structures, at its own lattice. The values in HSE06 and a dielectric-dependent r²SCAN hybrid (5.6% exact exchange, which is 1/ε∞ in r²SCAN) are single points on those. Each supercell's energy follows our DFT code's search for lower electronic states, magnetic ones included. The reference is a perfect supercell of 576 atoms with the same length along the line. Forces are under 0.02 eV/Å, at the k-point (¼, ¼, ¼). Charged cells have Kumagai and Oba's correction, with r²SCAN's static permittivity (a mean of 17.7), and the two cells are aligned by the potential at the atoms farthest from the cores. A charge counts only where our own test finds its carriers bound to the defect, and not spread through the cell or along a core. A carrier that only a hybrid's own relaxation would trap is missed.", "search": "At the core the learned potential PET-MAD made 63 relaxations, from unlike sites and from random leaps. At each charge of the main search another learned potential relaxed 43 starts. DFT relaxed 12 structures: the lowest of those and some sites picked for their strain or bonding, and at other charges its own lowest and some with a bond opened. The perfect crystal was searched likewise, with 3 in DFT.", "known_errors": "This kind of calculation missed its small check against measurements. In Si, r²SCAN binds neutral O 44% and neutral B 90% more strongly than measured, and neutral Au 53% more weakly, though measurements average over sites. A weaker check of sites, mostly against images of nitride alloys, passed with 9 of 10: in eight cases in GaN, AlN and diamond (four from one experiment) r²SCAN puts the solute on the observed side of the core, as its size alone would, and in GaN it picks the dislocation that gathers more Al, but not the one that gathers more Mg. Binding energies in other hosts, and the charge levels, are unchecked. In 15 repeats, a cell with 1.8 times the atoms changed r²SCAN's binding by 0.025 eV (3%) on average, and by up to 0.08 eV (20%) for a charged dopant in GaAs. In 5, a longer line changed it by 0.016 eV (1%) on average. In 29 random cases, two searches from different seeds, one twice as wide and neither with exchanges of atoms, gave main values within 0.05 eV in 25. For a vacancy and an interstitial in SiC they differed by 0.6 and 0.7 eV (19 and 66%). In 6 cases the energy at some charge differed by over 0.1 eV, so the other charges and the levels are less sure. On 67 bindings in 14 semiconductors, r²SCAN in VASP differed by 0.024 eV (2%) on average, and at most by 0.18 eV (43%), for Cu in InP. That leaves out five in which VASP ended in another spin state, and those in which it gave no value. In 58 tests of r²SCAN, PBEsol and RPBE on small cells, these settings gave forces within 0.5% of those at 600 eV with the default cores.", "doubts": ["Some of these results are doubtful; see the notes after them."], "charge": {"at_the_core": 0, "in_the_perfect_crystal": 0}, "binding_energy_eV": {"r²SCAN": 0.21, "HSE06": 0.21, "dielectric-dependent r²SCAN hybrid": 0.21}, "agreement": "All find attraction. They span 0.00 eV, or 0% of their mean size.", "by_charge": {"+2": {"r²SCAN at the core": "leaves holes in a band", "r²SCAN in the perfect crystal": "leaves holes in a band"}, "0": {"r²SCAN at the core": "4 Ge at 2.60–2.66 Å, 0.0 μB", "r²SCAN in the perfect crystal": "4 Ge at 2.59 Å, 0.0 μB", "binding_eV": {"r²SCAN": 0.21, "HSE06": 0.21}}, "−2": {"r²SCAN at the core": "leaves electrons in a band", "r²SCAN in the perfect crystal": "leaves electrons in a band"}}, "charge_levels": {"about": "Transitions between the charges that count, in eV above the perfect crystal's valence edge, so with no shallow, hydrogen-like ones. HSE06 has only the charges that r²SCAN makes stable in or near its gap, at the core or in the crystal. The core's are given only within the window in which the clean core stays neutral, as judged by the clean array's bands and by opening a bond to trap two carriers.", "r²SCAN": {"crystal's_gap": 0.34, "in_the_perfect_crystal": "none found", "window": [0.05, 0.15], "at_the_core": "none found", "binding_eV_with_the_Fermi_level_at_the_window's_ends": [0.21, 0.21]}, "HSE06": {"crystal's_gap": 0.77, "in_the_perfect_crystal": "none found", "window": [0.17, 0.42], "at_the_core": "none found", "binding_eV_with_the_Fermi_level_at_the_window's_ends": [0.21, 0.21]}}, "by_place": {"about": "r²SCAN's binding at each unlike place that it relaxed, with the charge 0 there and in the perfect crystal.", "columns": ["x from the core's middle (Å)", "y", "the clean site's volume (% over the crystal's)", "nearest atoms", "binding (eV)"], "rows": [[-2.9, -0.4, 5.4, "4 Ge at 2.60–2.66 Å", 0.21], [0.7, -2.9, 5.5, "4 Ge at 2.60–2.66 Å", 0.21], [0.8, -0.6, 5.5, "4 Ge at 2.58–2.75 Å", 0.21], [2.8, 2.8, 2.8, "4 Ge at 2.55–2.71 Å", 0.17], [-9.8, -10.3, 0.3, "4 Ge at 2.59–2.60 Å", 0.02, "between the dislocations"], [-4.3, 0.5, -3.3, "4 Ge at 2.55–2.63 Å", -0.07]]}, "structures_in_r²SCAN": {"about": "Of the main states. Atoms are given in Å from the guest, with z along the line, and at the core y normal to {111}. The crystal's nearest neighbours are 2.46 Å apart. A Löwdin charge depends on its basis, and suits only a comparison of the two places.", "clean_core": {"period_ang": 8.03, "in_8.03_ang_of_line": {"rings_of_3_4_5_or_7_atoms": {"5": 4, "7": 8}, "atoms_without_their_four_usual_neighbours": {}}, "shortest_and_longest_bonds_ang": {"Ge–Ge": [2.4, 2.64]}, "least_and_greatest_bond_angle_deg": [92, 126]}, "at_the_core": {"ang_from_the_core's_middle": 2.9, "clean_site's_Voronoi_volume_percent_over_the_crystal's": 5.4, "clean_site's_neighbours": {"Ge": 4}, "electron's_potential_energy_at_the_clean_site_over_the_far_atoms'_eV": 0.01, "nearest_atoms": "4 Ge at 2.60–2.66 Å", "ang_off_its_site": 0.04, "host_atoms_that_moved_over_0.3_bonds": 0, "Lowdin_charge_e": 0.24, "moment_added_to_the_cell_muB": 0.0, "atoms": ["Sn 0.00 0.00 0.00", "Ge -1.23 0.86 2.13", "Ge -1.42 0.85 -2.05", "Ge 2.22 0.98 -1.05", "Ge 0.07 -2.56 0.73", "Ge 1.31 -3.33 -1.17", "Ge 3.79 -0.22 0.39", "Ge -0.15 -0.03 -3.90", "Ge -1.31 3.29 1.74", "Ge -2.27 -3.32 0.56", "Ge 2.21 3.37 -0.69", "Ge -3.65 -0.05 -1.90", "Ge -3.52 -0.04 2.14", "Ge 0.06 -2.46 -3.31", "Ge -0.16 -0.04 4.19", "Ge -1.31 3.30 -2.32", "Ge 2.07 0.91 -3.65", "Ge 1.04 4.01 1.45"]}, "in_the_perfect_crystal": {"nearest_atoms": "4 Ge at 2.59 Å", "ang_off_its_site": 0.0, "host_atoms_that_moved_over_0.3_bonds": 0, "Lowdin_charge_e": 0.26, "moment_added_to_the_cell_muB": 0.0, "relaxation_volume_from_the_cell's_pressure_ang3": 11.0, "atoms": ["Sn 0.00 0.00 0.00", "Ge 1.22 -0.87 2.11", "Ge 1.22 -0.87 -2.11", "Ge 0.00 2.59 0.00", "Ge -2.45 -0.87 0.00", "Ge 0.00 0.00 4.05", "Ge 0.00 0.00 -4.05", "Ge -3.51 0.00 2.02", "Ge -3.51 0.00 -2.02", "Ge -2.34 -3.31 0.00", "Ge 3.51 0.00 2.03", "Ge -1.17 3.31 2.02", "Ge 3.51 0.00 -2.03", "Ge 2.34 3.31 0.00", "Ge 1.17 -3.31 2.03", "Ge 1.17 -3.31 -2.03", "Ge -1.17 3.31 -2.02"]}}, "notes_on_the_results": {"doubts": ["In r²SCAN the clean cell would itself take up charge at that Fermi level, so the neutral line isn't the true reference there.", "Our DFT code warned of gap_may_close in HSE06 and the dielectric-dependent r²SCAN hybrid."]}, "run_times": ["r²SCAN relaxation of the host alone in the dipole's cell, with a search for lower electronic states, in our DFT code (576 atoms): 391 s on 32 vCPUs (AMD EPYC).", "a search of a defect's sites and shapes, with the learned potential PET-MAD, 2 runs (576 atoms): 168 to 189 s each on 16 vCPUs (AMD EPYC).", "r²SCAN relaxation of the defect in the dipole's cell, with a search for lower electronic states, in our DFT code, 12 runs (576 atoms): 28 to 54 s each on one H100.", "relaxations with a learned potential, and not DFT, 6 runs (576 atoms): 3 to 9 s each on one shared H100.", "HSE06 single point of the defect in the dipole's cell, with a search for lower electronic states, in our DFT code (576 atoms): 51 s on one H100.", "HSE06 single point of the host alone in the dipole's cell, with a search for lower electronic states, in our DFT code (576 atoms): 47 s on one H200.", "r²SCAN relaxation of carriers that the clean core traps, in the dipole's cell, with a search for lower electronic states, in our DFT code, 2 runs (576 atoms): 489 to 642 s each on 32 vCPUs (AMD EPYC).", "dielectric-dependent r²SCAN hybrid single point of the defect in the dipole's cell, with a search for lower electronic states, in our DFT code (576 atoms): 66 s on one H100.", "dielectric-dependent r²SCAN hybrid single point of the host alone in the dipole's cell, with a search for lower electronic states, in our DFT code (576 atoms): 63 s on one H100.", "r²SCAN relaxation of the host alone in the perfect supercell, with a search for lower electronic states, in our DFT code (576 atoms): 359 s on 32 vCPUs (AMD EPYC).", "r²SCAN relaxation of the defect in the perfect supercell, with a search for lower electronic states, in our DFT code, 3 runs (576 atoms): 405 to 444 s each on 32 vCPUs (AMD EPYC).", "HSE06 single point of the defect in the perfect supercell, with a search for lower electronic states, in our DFT code (576 atoms): 46 s on one H200.", "HSE06 single point of the host alone in the perfect supercell, with a search for lower electronic states, in our DFT code (576 atoms): 46 s on one H200.", "dielectric-dependent r²SCAN hybrid single point of the defect in the perfect supercell, with a search for lower electronic states, in our DFT code (576 atoms): 63 s on one H200.", "dielectric-dependent r²SCAN hybrid single point of the host alone in the perfect supercell, with a search for lower electronic states, in our DFT code (576 atoms): 62 s on one H200."]}